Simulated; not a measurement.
{"formula": "NiSi3P4", "space_group": "I-42m", "property": "surface energy and band edges", "of": {"face": "(0 0 1)", "terminations": ["NiSi, with 2 P at 1.23 Å beneath it as cut", "2 P, with 2 Si at 1.36 Å beneath it as cut"]}, "method": {"name": "r²SCAN on a slab, with HSE06 for the band edges that are marked so", "program": "dft", "known_error": "In our tests on ten faces, ionisation energies were on average 0.4 eV off in HSE06 and 0.8 in r²SCAN, and up to 1.1 and 1.7 too low (MgO), and seven faces' affinities 0.3 and 0.4 eV off on average, and up to 0.9 and 1.2; the surface energy is untested."}, "notes": ["The slab has no spin, so any moment that Ni would take up at the face is left out.", "The band edges given are the crystal's own.", "Broken Si–P bonds may be left dangling, and a face that rebonds can have a far lower energy and other band edges.", "The surface stress is rough: in our test on one face of a metal, it went from 0.8 to 1.9 N/m with the mesh and the thickness.", "The cut breaks 7.5 Ni–P (2.15 Å) and 7.5 Si–P (2.26 Å) bonds per nm², for the two new faces together.", "The slab's two sides differ, so its energy and stress are their means, and any pair of numbers is in the order of the terminations.", "The slab is bare and stoichiometric. A learned potential (PET-OMat) chose its cut and starting positions, from which r²SCAN relaxed it, with its middle held. A reconstruction may have been missed."], "caution": "Some of these results are doubtful; see the notes after them.", "structure": {"cell": {"a": 5.17, "c": 10.368}, "sites": [["Ni", "2a", 0, 0, 0], ["Si", "2b", 0, 0, 0.5], ["Si", "4d", 0, 0.5, 0.25], ["P", "8i", 0.2412, 0.2412, 0.1186]], "relaxed_in": "r²SCAN", "starting_structure": "a measured one from the Crystallography Open Database", "slab": {"atoms": 32, "thickness_A": 20.7, "surface_cell": {"a": 5.17, "b": 5.17, "gamma": 90.0}}}, "values": {"mean_surface_energy_J_per_m2": 1.11, "ionisation_energy_eV": [4.48, 5.13], "electron_affinity_eV": [4.04, 4.69], "ionisation_energy_hse06_eV": [4.62, 5.38], "electron_affinity_hse06_eV": [3.71, 4.47], "work_function_eV": [4.5, 5.16], "mean_tensile_surface_stress_averaged_over_directions_N_per_m": 1.5, "outer_atoms_move_out_from_slab_middle_A": [{"Ni": -0.34, "Si": -0.2}, {"P": -0.04}]}, "ground_state": {"method": "r²SCAN", "program": "dft", "energy_above_hull_meV_per_atom": 0, "magnetic_order": "none"}, "notes_on_the_results": {"notes": ["Relaxing forms new Ni–Si bonds of 2.15 Å.", "The slab has no gap, because its faces have states of their own or charge passes between them. Moments or a larger reconstruction could open a gap and lower the energy.", "HSE06 was run on a mesh that is coarse for a slab with no gap, so its band edges are less sure.", "Another cut of this face gives 1.08 J/m², as the mean of its two sides.", "The remaining notes are on the crystal's structure and ground state.", "In r²SCAN, a gap as narrow as this crystal's is often half the real one, or less."]}, "run_times": {"this_property": ["The learned potential PET-OMat, first guess at the structure, which DFT may not use (8 atoms): 15 s on 4 vCPUs (AMD EPYC).", "The learned potential PET-OMat, screening and relaxations of candidate slabs, 3 runs (at most 128 atoms): from 38 s (1 face) to 3.6 min (13 faces) on 16 vCPUs, summing to 5.7 min.", "r²SCAN relaxation in a fixed cell (48 atoms, 10 k-points, cell with vacuum, 5 steps): 98 s on 4 vCPUs (AMD EPYC).", "r²SCAN relaxation in a fixed cell, 10 runs (cell with vacuum): from 18 s (24 atoms, 16 k-points, 6 steps) to 2.2 min (72 atoms, 21 k-points, 8 steps) on 16 vCPUs (AMD EPYC), summing to 8.7 min.", "r²SCAN single point, 9 runs: from 14 s (8 atoms, 252 k-points) to 2.6 min (48 atoms, 44 k-points, cell with vacuum) on 4 vCPUs, summing to 7.5 min.", "r²SCAN single point, 14 runs (cell with vacuum): from 15 s (32 atoms, 36 k-points) to 2.0 min (72 atoms, 44 k-points) on 16 vCPUs (AMD EPYC), summing to 11 min.", "HSE06 single point with band energies (8 atoms, 147 k-points, bands at 4 k-points): 19 s on 16 vCPUs (AMD EPYC).", "r²SCAN single point with band energies (8 atoms, 147 k-points, bands at 1 k-point): 8 s on 4 vCPUs (AMD EPYC).", "r²SCAN single point with band energies (64 atoms, 18 k-points, bands at 22 k-points, cell with vacuum): 2.5 min on 16 vCPUs (AMD EPYC).", "HSE06 single point, 4 runs (cell with vacuum): from 4.8 min (24 atoms, 16 k-points) to 70 min (48 atoms, 8 k-points) on 16 vCPUs (AMD EPYC), summing to 1.8 h.", "Together these used 37 vCPU-hours.", "These runs were for 4 cuts of its faces together."]}}